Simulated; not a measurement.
{"formula": "Bi2AsS2", "space_group": "C2/m", "property": "point defect", "of": {"defect": "S vacancy", "site": ["S", "4i", 0.3317, 0, 0.4211]}, "method": {"name": "r²SCAN+rVV10 supercell at one k-point, searched from several starting structures in PBEsol, corrected for its size, and set against HSE06's band edges", "program": "VASP 6.6.1, with our DFT code for the band edges and the permittivity, and pydefect 0.10.1 for the correction", "known_error": "Seven anion vacancies' levels were 0.6 eV from measured ones on average; formation energies were 0.5 eV off for Schottky and Frenkel pairs, nearly all in halides, and a like calculation of neutral oxygen vacancies was 0.8 eV off."}, "notes": ["Charges from +2 to −2 were calculated, in a supercell of 50 atoms whose images lie 10.8 Å apart. There, at one mean-value k-point, away from Γ, VASP relaxed 15 defect structures with PBEsol, and then, with r²SCAN+rVV10, the best at each charge that the defect held. A relaxation stops, often at its first step in the second functional, once it is predicted to gain under 4 meV more in the first or 8 meV in the second, and that gain is counted. One that runs out of steps may have up to 50 meV left. The size correction (after Kumagai and Oba) uses a static permittivity of 17 to 65 by axis, from our DFT code's perturbation theory with r²SCAN. That functional gives this crystal a direct gap of only 0.53 eV, so the permittivity is a rough one, from a coarse k-mesh that avoids the points of high symmetry. Of two sites it is on the one that is lowest at a charge of 0, by 0.18 eV in PBEsol. Its other charges were started only there, and on another site its levels may differ.", "The remaining notes are on the crystal's structure and ground state.", "Without spin–orbit coupling, the gap in r²SCAN+rVV10 of a compound of Pb, Bi or Po can be far wider than the real one, as it is in PbTe and Bi₂Te₃.", "With spin–orbit coupling a gap in r²SCAN+rVV10 is usually too narrow, so it needn't be nearer the real one than the gap without."], "caution": "Some of these results are doubtful; see the notes after them.", "values": {"host_band_gap_eV": 0.68, "stable_charges": [0], "transition_levels": [], "formation_energy_with_fermi_level_at_valence_band_top_eV": {"+2": 0.98, "+1": 1.13, "0": 0.88}, "formation_energy_with_fermi_level_in_mid_gap_eV": 0.88, "growth_for_these_energies": {"favours_the_defect": "most", "chemical_potentials_from_elements_at_0_K_eV": {"S": -0.69}, "in_equilibrium_with": ["the phases into which the crystal would decompose, in its place", "elemental As", "solid BiAs (structure by analogy)", "solid Bi₂S₃ from the Materials Project"]}}, "structure": {"cell": {"a": 10.841, "b": 4.057, "c": 12.699, "beta": 112.94}, "sites": [["Bi", "4i", 0.087, 0, 0.3975], ["Bi", "4i", 0.2736, 0, 0.8331], ["As", "4i", 0.1152, 0, 0.0088], ["S", "4i", 0.3317, 0, 0.4211], ["S", "4i", 0.4737, 0, 0.7634]], "relaxed_in": "r²SCAN+rVV10", "starting_structure": "a calculated one, made by putting other elements into a structure from the Materials Project or the Crystallography Open Database and relaxing it with the learned potential PET-OMat"}, "ground_state": {"method": "r²SCAN+rVV10", "program": "our DFT code", "energy_above_hull_meV_per_atom": 15, "magnetic_order": "none"}, "notes_on_the_results": {"notes": ["Aligned by the mean electrostatic potential, HSE06's valence-band top lies 0.13 eV below r²SCAN+rVV10's, and its conduction-band bottom 0.12 eV above r²SCAN+rVV10's, whose gap is 0.42 eV with the supercell's settings. Spin–orbit coupling is left out, and may narrow that gap by up to about 1 eV. Unless it is said below, a deep level stays put while those edges move, so its depth changes by that edge's shift.", "The defect is neutral at every Fermi level, with no level in the gap. No positive state was found to be stable in the gap (though the crossing (+2/0) lies only 0.05 eV inside the valence band).", "At a charge of 0, its 3 nearest Bi (at first 2.55 to 2.94 Å away) move by up to 0.1 Å outwards and 0.4 Å inwards.", "At a charge of +2 it or the atoms near it can rearrange, but the best such structure that was found misses being stable by 0.10 eV where it comes nearest: its 3 nearest Bi (at first 2.55 to 2.94 Å away) move by 0.1 to 0.6 Å outwards.", "These energies put the crystal 15 meV per atom above its competing phases of other formulas, which is within the functional's error, so it is taken as level with them, which narrows the chemical potentials' range or fixes them.", "At a charge of +1, where it isn't stable, the last carriers may be the band's own, which only so small a cell holds near the defect."]}, "run_times": {"this_property": ["Our DFT code, r²SCAN single point, 2 runs (10 atoms): 8 s (36 k-points) and 12 s (180 k-points) on 4 vCPUs (Intel Xeon).", "Our DFT code, r²SCAN single point with band energies, 3 runs (10 atoms): from 14 s (100 k-points, bands at 4 k-points) to 22 s (108 k-points, bands at 39 k-points) on 4 vCPUs, summing to 58 s.", "Our DFT code, HSE06 single point with band energies (10 atoms, 100 k-points, bands at 5 k-points): 4.3 min on 16 vCPUs (AMD EPYC).", "Our DFT code, r²SCAN DFPT permittivity and Born charges with their ground state (10 atoms, 40 k-points): 2.0 min on 16 vCPUs (AMD EPYC).", "Our DFT code, r²SCAN DFPT Γ-point phonons with their ground state (10 atoms, 40 k-points): 7.0 min on 16 vCPUs (AMD EPYC).", "pydefect, finite-size charge corrections, 13 runs: 2 to 3 s each on 4 vCPUs (AMD EPYC), summing to 31 s.", "Its runs, timed or not, include those on the perfect crystal, and any on an element, but not those behind its hull of competing phases."]}}